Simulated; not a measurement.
{"formula": "HfV2O7", "space_group": "Pa-3", "property": "spin–orbit splittings at the band edges", "method": {"name": "r²SCAN with spin–orbit coupling", "program": "dft", "known_error": "In our tests on 11 semiconductors with no atom heavier than tellurium, r²SCAN's split-off energies were typically 5% under the measured ones (in Carrier and Wei, arXiv:cond-mat/0403409), while its gaps are usually too narrow, and its spin splittings have had only one test against measurement (Sakano et al., arXiv:1205.3005)."}, "notes": ["The bands, and so the gap, were made self-consistent with spin–orbit coupling, with no atom moved.", "The crystal has an inversion, which with time reversal keeps every level twofold, so no band's spins are split.", "Coordinates of k are in the reciprocal axes of the conventional cell.", "The remaining notes are on the crystal's structure and ground state.", "In our tests on thirteen oxides of pentavalent V, the gap in r²SCAN was from 13% narrower than the measured one to 30% wider, and more often wider."], "structure": {"cell": {"a": 8.874}, "sites": [["Hf", "4a", 0, 0, 0], ["V", "8c", 0.3854, 0.3854, 0.3854], ["O", "4b", 0.5, 0.5, 0.5], ["O", "24d", 0.0634, 0.704, 0.4079]], "relaxed_in": "r²SCAN", "starting_structure": "a calculated one from the Materials Project"}, "values": {"r²SCAN_gap_without_the_coupling_eV": 3.05, "r²SCAN_gap_with_the_coupling_eV": 3.04, "valence_top_at": "near k = (0.29, 0, 0)", "conduction_bottom_at": "Γ", "valence_spin_splitting_meV": 0, "valence_spin_splitting_coefficient_α_eV_Å": 0, "conduction_split_off_energy_eV": 0.003, "conduction_spin_splitting_meV": 0, "conduction_spin_splitting_coefficient_α_eV_Å": 0}, "ground_state": {"method": "r²SCAN", "program": "dft", "energy_above_hull_meV_per_atom": 0, "magnetic_order": "none"}, "notes_on_the_results": {"notes": ["Without the coupling, the conduction edge at Γ is a threefold level. With it, the edge there is twofold, counting spins, and a fourfold level lies 3.2 meV higher, which is the split-off energy.", "Without the coupling, the valence edge isn't a threefold level that lies clear of the other bands, so it gets no split-off energy."]}, "run_times": {"this_property": ["r²SCAN+SOC single point with band energies (40 atoms, 3×3×3 k-mesh, with a search for the band edges): 27 min on 16 vCPUs (Intel Xeon)."]}}